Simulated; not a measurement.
{"formula": "CaPbF6", "space_group": "Fm-3m", "property": "phonon spectrum", "method": {"name": "harmonic phonons by finite displacements in r²SCAN", "program": "Our DFT code for the forces and phonopy 4.13 for the interpolation, with our own scripts for the force constants and sums", "known_error": "In our tests of r²SCAN, 11 of 136 crystals with a measured structure had an imaginary mode, and in 7 crystals whose lowest mode was at 20i to 73i cm⁻¹, VASP's lay within 9 cm⁻¹ of it."}, "notes": ["The force constants are from frozen waves at 8 distinct wavevectors, on a superlattice that is at least 24 Å across.", "The LO–TO splitting is from Born charges and ε∞ found by perturbation theory in our DFT code with r²SCAN.", "The optical frequencies at Γ are without the shift of the longitudinal modes.", "The zone's boundary is listed only where a wave doubles the cell.", "The dispersion's lines are in the reciprocal axes of the conventional cell, and run from Γ up to the wave that doubles the primitive cell. A point with * is interpolated, which is least sure for the lowest branches, and can make a real mode imaginary. At ζ = 0 the longitudinal modes have their shift for that direction.", "A negative frequency is an imaginary one.", "The vibrations are calculated without spin–orbit coupling, which can shift them with such heavy atoms.", "The remaining notes are on the crystal's structure and ground state.", "The gap of a halide in r²SCAN is typically 25 to 35% too narrow, by our tests."], "caution": "Some of these results are doubtful; see the notes after them.", "values": {"has_imaginary_modes": true, "most_imaginary_frequency_cm-1": -30, "most_imaginary_at": "Γ", "highest_frequency_cm-1": 585, "optical_frequencies_at_gamma_cm-1": [-30, -30, -30, 107, 107, 107, 153, 153, 153, 192, 192, 192, 251, 251, 251, 442, 442, 508, 508, 508, 580], "highest_longitudinal_frequency_at_gamma_cm-1": 584, "frequencies_at_zone_boundary_cm-1": {"X": [-29, 32, 32, 54, 84, 84, 113, 119, 119, 149, 149, 160, 160, 160, 198, 263, 263, 289, 441, 508, 508, 510, 529, 571], "L": [43, 54, 54, 76, 76, 94, 98, 124, 124, 173, 173, 174, 174, 177, 206, 228, 228, 264, 445, 445, 505, 505, 578, 585]}, "dispersion_cm-1": {"(ζ, 0, 0)": {"ζ = 0": [-30, -30, -30, 0, 0, 0, 107, 107, 107, 153, 153, 192, 192, 192, 200, 251, 251, 269, 442, 442, 508, 508, 580, 584], "ζ = 1/4*": [-30, -4, -4, 14, 14, 57, 108, 108, 108, 153, 153, 188, 188, 193, 199, 254, 254, 262, 441, 447, 508, 508, 578, 581], "ζ = 1/2": [-30, 24, 24, 50, 50, 91, 110, 112, 112, 151, 151, 179, 179, 184, 195, 258, 258, 260, 441, 463, 508, 508, 566, 579], "ζ = 3/4*": [-29, 30, 30, 74, 74, 80, 112, 117, 117, 149, 149, 164, 167, 167, 197, 262, 262, 278, 441, 488, 508, 508, 547, 575], "ζ = 1": [-29, 32, 32, 54, 84, 84, 113, 119, 119, 149, 149, 160, 160, 160, 198, 263, 263, 289, 441, 508, 508, 510, 529, 571]}, "(ζ, ζ, 0)": {"ζ = 0": [-30, -30, -30, 0, 0, 0, 107, 107, 107, 153, 153, 192, 192, 192, 200, 251, 251, 269, 442, 442, 508, 508, 580, 584], "ζ = 1/4*": [-15, 15, 20, 26, 54, 62, 105, 110, 114, 153, 160, 185, 188, 190, 201, 240, 256, 264, 443, 444, 506, 508, 579, 583], "ζ = 1/2": [36, 42, 50, 55, 77, 93, 105, 115, 124, 150, 170, 174, 177, 183, 193, 228, 258, 268, 445, 455, 505, 508, 571, 581], "ζ = 3/4*": [25, 49, 61, 70, 70, 77, 114, 116, 123, 151, 155, 164, 165, 172, 189, 250, 261, 282, 443, 479, 507, 509, 555, 575], "ζ = 1": [-29, 32, 32, 54, 84, 84, 113, 119, 119, 149, 149, 160, 160, 160, 198, 263, 263, 289, 441, 508, 508, 510, 529, 571]}, "(ζ, ζ, ζ)": {"ζ = 0": [-30, -30, -30, 0, 0, 0, 107, 107, 107, 153, 153, 192, 192, 192, 200, 251, 251, 269, 442, 442, 508, 508, 580, 584], "ζ = 1/8*": [-24, -20, -20, 30, 30, 35, 106, 109, 109, 155, 155, 190, 190, 190, 201, 249, 249, 269, 442, 442, 507, 507, 580, 584], "ζ = 1/4": [17, 29, 29, 55, 55, 66, 102, 114, 114, 160, 160, 185, 185, 186, 203, 242, 242, 267, 443, 443, 506, 506, 579, 584], "ζ = 3/8*": [37, 48, 48, 71, 71, 89, 97, 120, 120, 169, 169, 178, 178, 180, 205, 233, 233, 265, 444, 444, 505, 505, 579, 585], "ζ = 1/2": [43, 54, 54, 76, 76, 94, 98, 124, 124, 173, 173, 174, 174, 177, 206, 228, 228, 264, 445, 445, 505, 505, 578, 585]}}, "density_of_states": {"bin_width_cm-1": 40, "percent_of_modes": [5, 16, 12, 9, 19, 3, 10, 1, 0, 0, 0, 8, 9, 1, 7], "percent_imaginary": 1.3}, "mean_frequency_cm-1": null, "zero_point_energy_meV_per_atom": null, "vibrational_entropy_J_per_K_mol_atoms": null, "isochoric_heat_capacity_J_per_K_mol_atoms": null}, "structure": {"cell": {"a": 8.622}, "sites": [["Ca", "4a", 0, 0, 0], ["Pb", "4b", 0.5, 0.5, 0.5], ["F", "24e", 0.2603, 0, 0]], "relaxed_in": "r²SCAN", "starting_structure": "a calculated one from the Materials Project"}, "ground_state": {"method": "r²SCAN", "program": "our DFT code", "energy_above_hull_meV_per_atom": 8, "magnetic_order": "none"}, "notes_on_the_results": {"notes": ["There are imaginary modes at 3 of the 8 wavevectors that were calculated. The lowest calculated mode is 30i cm⁻¹ at Γ. It has 100% of its kinetic energy on F. F moves furthest. So the crystal would distort at 0 K, unless zero-point motion prevents it. Heat can make such a structure stable, which harmonic phonons can't show.", "The sums over the modes don't count as values, since they need every mode to be real. With every imaginary mode, which is 1.3% of all, taken as a real one of the same size, the sums over the zone give a mean frequency of 231 cm⁻¹, a zero-point energy of 43.0 meV per atom, and at 298 K an entropy of 32.4 and a heat capacity of 21.7 J/(K·mol of atoms). The lowest gap in the spectrum runs from 124 to 149 cm⁻¹."]}, "run_times": {"this_property": ["Our DFT code, r²SCAN single point, 12 runs: from 7 s (8 atoms, 4×4×4 k-mesh) to 26 s (16 atoms, 32 k-points) on 4 vCPUs (AMD EPYC), summing to 3.5 min.", "Our DFT code, r²SCAN single point, 20 runs (32 atoms, 16 k-points): 13 to 22 s each on 16 vCPUs, summing to 5.0 min.", "Our DFT code, r²SCAN DFPT permittivity and Born charges with their ground state (8 atoms, 4×4×4 k-mesh, further k-points of its own for the field's response): 19 s on 4 vCPUs (AMD EPYC).", "phonopy, phonon spectrum and thermal properties from given force constants (8 atoms): 3 s on 4 vCPUs (AMD EPYC).", "phonopy, phonon density of states from given force constants (8 atoms): 4 s on 4 vCPUs (AMD EPYC).", "phonopy, phonon dispersion from given force constants (8 atoms): 3 s on 4 vCPUs (AMD EPYC).", "Together these used 95 vCPU-minutes."]}}